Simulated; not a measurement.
{"formula": "Ca2Pt4CuGa3", "space_group": "P-4m2", "property": "plasma frequency and Fermi velocity", "method": {"name": "r²SCAN", "program": "The DFT code and BoltzTraP2 26.3.1", "known_error": "In our tests on 28 metals, its plasma frequencies missed the measured ones by 13% in the median and were mostly too high, most of all in the magnets Fe and FeSn, at 1.7 and 2.6 times the measured."}, "notes": ["BoltzTraP2 interpolated the bands from 126 irreducible k-points. The sums over the Fermi surface are at 300 K, without spin–orbit coupling. The plasma frequency is Drude's, unscreened. All electrons are taken to have one mean free path λ, which isn't calculated. Correlations that make electrons heavier are left out."], "structure": {"cell": {"a": 4.099, "c": 10.839}, "sites": [["Ca", "2g", 0, 0.5, 0.2574], ["Pt", "1a", 0, 0, 0], ["Pt", "1b", 0.5, 0.5, 0], ["Pt", "2g", 0, 0.5, 0.639], ["Cu", "1c", 0.5, 0.5, 0.5], ["Ga", "1d", 0, 0, 0.5], ["Ga", "2g", 0, 0.5, 0.8654]], "relaxed_in": "r²SCAN", "starting_structure": "a calculated one from the Alexandria database"}, "values": {"plasma_frequency_eV": 4.26, "rms_fermi_velocity_1e5_m_per_s": 6.01, "resistivity_times_mean_free_path_1e-16_ohm_m2": 16.8, "lowest_plasma_frequency_eV": 4.12, "highest_plasma_frequency_eV": 4.32, "resistivity_times_mean_free_path_along_best_axis_1e-16_ohm_m2": 15.8, "resistivity_times_mean_free_path_along_worst_axis_1e-16_ohm_m2": 19.3}, "ground_state": {"method": "r²SCAN", "program": "dft", "energy_above_hull_meV_per_atom": 15, "magnetic_order": "none"}, "notes_on_the_results": {"notes": ["The plasma frequency is 4.32 eV in the ab plane and 4.12 along c, with a root mean square of 4.26. On their own k-mesh, these sums have 0.35 states per eV and atom at the Fermi level.", "The resistivity times λ is 15.8 × 10⁻¹⁶ Ω m² in the ab plane and 19.3 along c, with a harmonic mean of 16.8."]}, "run_times": {"this_property": ["r²SCAN single point with band energies (10 atoms, 256 k-points, bands at 50 k-points): 32 s on 4 vCPUs (AMD EPYC).", "r²SCAN single point with band energies, 2 runs (10 atoms, 256 k-points): 12 s (bands at 126 k-points) and 34 s (bands at 320 k-points) on 16 vCPUs (AMD EPYC).", "BoltzTraP2, band interpolation and Boltzmann transport, 2 runs (10 atoms, 9 bands): 8 s (50 irreducible k-points) and 9 s (126 irreducible k-points) on 4 vCPUs (AMD EPYC).", "Together these used 16 vCPU-minutes."]}}